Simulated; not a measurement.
{"formula": "TaMn8Ru3", "space_group": "P3m1", "property": "altermagnetism and spin splitting", "method": {"name": "r²SCAN", "program": "dft", "known_error": "Its classing of a given order agreed with a second analysis for all 137 antiferromagnets in our tests, so it is as sure as the calculated order and structure."}, "notes": ["The values leave out spin–orbit coupling.", "The remaining notes are on the crystal's structure and ground state.", "A non-collinear magnetic order, of which none was calculated, may be lower.", "r²SCAN can give a metal moments that are too large, or that the real one lacks, and can choose the wrong order."], "caution": "The crystal's structure or ground state is in some doubt; see the notes after the results.", "values": {"is_altermagnet": false, "largest_spin_moment_within_a_sphere_μB": 2.99}, "structure": {"cell": {"a": 4.834, "c": 7.801}, "sites": [["Ta", "1a", 0, 0, 0], ["Mn", "1b", "1/3", "2/3", 0.0677], ["Mn", "1b", "1/3", "2/3", 0.5684], ["Mn", "3d", 0.1598, 0.8402, 0.3217], ["Mn", "3d", 0.5074, 0.4926, 0.813], ["Ru", "1a", 0, 0, 0.6459], ["Ru", "1c", "2/3", "1/3", 0.1354], ["Ru", "1c", "2/3", "1/3", 0.4975]], "relaxed_in": "r²SCAN", "starting_structure": "a calculated one from the Alexandria database"}, "ground_state": {"method": "r²SCAN", "program": "dft", "energy_above_hull_meV_per_atom": 196, "magnetic_order": "antiferromagnetic"}, "notes_on_the_results": {"notes": ["In the calculated order, spins are opposed in 2/3 of the Mn4–Mn4 pairs at 2.31 Å and in 2/3 of the Mn3–Mn3 pairs at 2.32 Å. An element's sites are numbered as they come in the structure. The real crystal's pattern can be another.", "It isn't an altermagnet, since a translation takes one spin's atoms to the other's, which makes the two spins' bands the same at every k-point. None of the orders that were searched is one.", "The remaining notes are on the crystal's structure and ground state.", "In its magnetic order, a distortion strains the crystal by up to 0.7% and shifts atoms by up to 0.08 Å, which is averaged out in the structure that is given."]}}